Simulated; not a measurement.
{"material": "amorphous P₀.₆Sc₀.₄O₂.₁ on GaN", "family": "amorphous insulators on GaN and silicon carbide", "design": {"channel": "GaN", "host": "P", "guest": "Sc", "share": 0.4, "nitrogen": 0}, "what": "one periodic stack of amorphous P₀.₆Sc₀.₄O₂.₁ and GaN(0001), with two interfaces", "formula": "Ga120Sc15H18N120O89P23", "method": "Quenched from the melt with the learned potential PET-MAD, and partly relaxed in r²SCAN with the channel's inner planes held. The barriers use this stack's line-up, HSE06 edges for the channel, and dielectric-dependent PBE0 edges for the vibrating glass. The channel is two mirrored halves, whose backs are capped with hydrogen and face each other across a gap.", "check_against_measurements": {"summary": "Barriers for holes were compared with 18 photoemission values from three groups, mostly of simple oxides on GaN. A change of insulator within one group's values was 0.63 eV off, against 1.03 eV for predicting no change, but among the metal oxides alone it was hardly better than predicting no change. Barriers for electrons failed the same check (1.6 eV off, no better than no change), and oxynitrides, the interface's own dipole and the other properties are unchecked.", "properties": {"barrier for holes": {"bar": "missed, with an error in a change of 0.63 eV, where 0.5 was allowed and predicting no change gives 1.03", "least_change_taken_as_resolved": "0.65 eV"}}, "failed": {"barrier for electrons": "an error in a change of 1.63 eV, against a bar of 0.50 and 1.60 for predicting no change"}}, "known_limit": "Against 12 measured cases on GaN and SiC, ten of this method's conduction edges were within about 0.8 eV, as often high as low. MgO's was about 3 eV too low, and that of an oxide of Al and Ti 1.5 eV too high. So a change in the barrier for electrons between insulators was no better than predicting none.", "caveats": ["By our own rule, a cell is partly crystallised if its cations' strongest Bragg peak is over half a perfect crystal's. Glassy ones have 0.15 to 0.4 of it, and some lie between.", "The hybrid's gaps of these glasses can miss those of real films by about 2 eV either way. Silica's is 9.9 eV against a measured 8.9 (Afanas'ev and Stesmans, 2000), and MgO's barriers on GaN are 2.3 eV for holes and 0.1 for electrons, against a measured 1.2 and 2.8 (Supardan and colleagues, 2019)."], "quench_ps": 13.8, "partly_crystallised": false, "strongest_bragg_peak_of_the_cations": 0.342, "barriers_ev": {"electrons": 3.868, "holes": 1.604}, "r2scan_gap_at_one_k_point_ev": 1.782, "largest_force_left_ev_angstrom": 0.095, "structure_from_learned_potential": {"lattice_angstrom": [[9.567, 5.524, 0.0], [-9.567, 5.524, 0.0], [0.0, 0.0, 48.824]], "sites_fractional": [["Ga", 0.0078, 0.5046, 0.5722], ["Ga", 0.1695, 0.8354, 0.5716], ["Ga", 0.0009, 0.0016, 0.5748], ["Ga", 0.1676, 0.3281, 0.5753], ["Ga", 0.3345, 0.6679, 0.5748], ["Ga", 0.3424, 0.1674, 0.5757], ["Ga", 0.5037, 0.4964, 0.5783], ["Ga", 0.6628, 0.825, 0.5747], ["Ga", 0.5023, 0.9946, 0.5727], ["Ga", 0.6682, 0.3323, 0.5721], ["Ga", 0.8349, 0.6624, 0.5747], ["Ga", 0.8308, 0.1631, 0.5716], ["N", 0.1717, 0.6682, 0.5598], ["N", 0.3374, 0.001, 0.5609], ["N", 0.1717, 0.1644, 0.5621], ["N", 0.335, 0.4987, 0.5644], ["N", 0.4995, 0.8275, 0.5605], ["N", 0.5022, 0.3351, 0.5611], ["N", 0.6671, 0.6605, 0.5618], ["N", 0.831, 0.9936, 0.5615], ["N", 0.666, 0.164, 0.5598], ["N", 0.8389, 0.499, 0.5607], ["N", 0.9994, 0.8339, 0.5622], ["N", 0.0038, 0.3335, 0.562], ["Ga", 0.168, 0.6669, 0.5204], ["Ga", 0.3344, 0.0013, 0.5211], ["Ga", 0.1678, 0.1662, 0.5218], ["Ga", 0.3345, 0.5001, 0.5226], ["Ga", 0.4999, 0.8323, 0.521], ["Ga", 0.4997, 0.3342, 0.5216], ["Ga", 0.666, 0.665, 0.522], ["Ga", 0.8326, 0.9979, 0.5214], ["Ga", 0.6662, 0.1663, 0.5204], ["Ga", 0.8339, 0.5002, 0.5209], ["Ga", 0.999, 0.8333, 0.5216], ["Ga", 0.0012, 0.3337, 0.5213], ["N", 0.0, 0.5, 0.5084], ["N", 0.1667, 0.8333, 0.5084], ["N", 0.0, 0.0, 0.5084], ["N", 0.1667, 0.3333, 0.5084], ["N", 0.3333, 0.6667, 0.5084], ["N", 0.3333, 0.1667, 0.5084], ["N", 0.5, 0.5, 0.5084], ["N", 0.6667, 0.8333, 0.5084], ["N", 0.5, 0.0, 0.5084], ["N", 0.6667, 0.3333, 0.5084], ["N", 0.8333, 0.6667, 0.5084], ["N", 0.8333, 0.1667, 0.5084], ["Ga", 0.0, 0.5, 0.4683], ["Ga", 0.1667, 0.8333, 0.4683], ["Ga", 0.0, 0.0, 0.4683], ["Ga", 0.1667, 0.3333, 0.4683], ["Ga", 0.3333, 0.6667, 0.4683], ["Ga", 0.3333, 0.1667, 0.4683], ["Ga", 0.5, 0.5, 0.4683], ["Ga", 0.6667, 0.8333, 0.4683], ["Ga", 0.5, 0.0, 0.4683], ["Ga", 0.6667, 0.3333, 0.4683], ["Ga", 0.8333, 0.6667, 0.4683], ["Ga", 0.8333, 0.1667, 0.4683], ["N", 0.1667, 0.6667, 0.4552], ["N", 0.3333, 1.0, 0.4552], ["N", 0.1667, 0.1667, 0.4552], ["N", 0.3333, 0.5, 0.4552], ["N", 0.5, 0.8333, 0.4552], ["N", 0.5, 0.3333, 0.4552], ["N", 0.6667, 0.6667, 0.4552], ["N", 0.8333, 1.0, 0.4552], ["N", 0.6667, 0.1667, 0.4552], ["N", 0.8333, 0.5, 0.4552], ["N", 0.0, 0.8333, 0.4552], ["N", 1.0, 0.3333, 0.4552], ["Ga", 0.1667, 0.6667, 0.4151], ["Ga", 0.3333, 1.0, 0.4151], ["Ga", 0.1667, 0.1667, 0.4151], ["Ga", 0.3333, 0.5, 0.4151], ["Ga", 0.5, 0.8333, 0.4151], ["Ga", 0.5, 0.3333, 0.4151], ["Ga", 0.6667, 0.6667, 0.4151], ["Ga", 0.8333, 1.0, 0.4151], ["Ga", 0.6667, 0.1667, 0.4151], ["Ga", 0.8333, 0.5, 0.4151], ["Ga", 0.0, 0.8333, 0.4151], ["Ga", 1.0, 0.3333, 0.4151], ["N", 0.0, 0.5, 0.402], ["N", 0.1667, 0.8333, 0.402], ["N", 0.0, 0.0, 0.402], ["N", 0.1667, 0.3333, 0.402], ["N", 0.3333, 0.6667, 0.402], ["N", 0.3333, 0.1667, 0.402], ["N", 0.5, 0.5, 0.402], ["N", 0.6667, 0.8333, 0.402], ["N", 0.5, 0.0, 0.402], ["N", 0.6667, 0.3333, 0.402], ["N", 0.8333, 0.6667, 0.402], ["N", 0.8333, 0.1667, 0.402], ["Ga", 0.0, 0.5, 0.3619], ["Ga", 0.1667, 0.8333, 0.3619], ["Ga", 0.0, 0.0, 0.3619], ["Ga", 0.1667, 0.3333, 0.3619], ["Ga", 0.3333, 0.6667, 0.3619], ["Ga", 0.3333, 0.1667, 0.3619], ["Ga", 0.5, 0.5, 0.3619], ["Ga", 0.6667, 0.8333, 0.3619], ["Ga", 0.5, 0.0, 0.3619], ["Ga", 0.6667, 0.3333, 0.3619], ["Ga", 0.8333, 0.6667, 0.3619], ["Ga", 0.8333, 0.1667, 0.3619], ["N", 0.1667, 0.6667, 0.3488], ["N", 0.3333, 1.0, 0.3488], ["N", 0.1667, 0.1667, 0.3488], ["N", 0.3333, 0.5, 0.3488], ["N", 0.5, 0.8333, 0.3488], ["N", 0.5, 0.3333, 0.3488], ["N", 0.6667, 0.6667, 0.3488], ["N", 0.8333, 1.0, 0.3488], ["N", 0.6667, 0.1667, 0.3488], ["N", 0.8333, 0.5, 0.3488], ["N", 0.0, 0.8333, 0.3488], ["N", 1.0, 0.3333, 0.3488], ["H", 0.3333, 1.0, 0.3279], ["H", 0.1667, 0.1667, 0.3279], ["H", 0.3333, 0.5, 0.3279], ["H", 0.5, 0.8333, 0.3279], ["H", 0.6667, 0.6667, 0.3279], ["H", 0.6667, 0.1667, 0.3279], ["H", 0.8333, 0.5, 0.3279], ["H", 0.0, 0.8333, 0.3279], ["H", 1.0, 0.3333, 0.3279], ["Ga", 0.0039, 0.4948, 0.0018], ["Ga", 0.1641, 0.8359, 0.0014], ["Ga", 0.998, 0.9988, 0.003], ["Ga", 0.1723, 0.3246, 0.9981], ["Ga", 0.3291, 0.6772, 0.998], ["Ga", 0.3334, 0.1776, 0.9997], ["Ga", 0.4939, 0.49, 0.9937], ["Ga", 0.6708, 0.8349, 0.9976], ["Ga", 0.4995, 0.0102, 0.0005], ["Ga", 0.6726, 0.3349, 0.001], ["Ga", 0.8328, 0.6626, 0.999], ["Ga", 0.8358, 0.1654, 0.0037], ["N", 0.1649, 0.6691, 0.0139], ["N", 0.3308, 0.0058, 0.013], ["N", 0.1638, 0.163, 0.0152], ["N", 0.3329, 0.506, 0.0088], ["N", 0.5016, 0.8395, 0.0102], ["N", 0.5082, 0.3376, 0.0128], ["N", 0.6627, 0.6626, 0.0108], ["N", 0.8295, 0.9948, 0.0149], ["N", 0.6697, 0.1684, 0.014], ["N", 0.8375, 0.5002, 0.0133], ["N", 0.9951, 0.8302, 0.0132], ["N", 0.0059, 0.3301, 0.0144], ["Ga", 0.1669, 0.6669, 0.0535], ["Ga", 0.3329, 0.0016, 0.0531], ["Ga", 0.1667, 0.167, 0.054], ["Ga", 0.3338, 0.5008, 0.0512], ["Ga", 0.5009, 0.834, 0.052], ["Ga", 0.5012, 0.3349, 0.0526], ["Ga", 0.6655, 0.6655, 0.0514], ["Ga", 0.8323, 0.9983, 0.054], ["Ga", 0.667, 0.1672, 0.0538], ["Ga", 0.8338, 0.5003, 0.0532], ["Ga", 0.9988, 0.8323, 0.0533], ["Ga", 0.0017, 0.333, 0.0536], ["N", 0.0, 0.5, 0.0663], ["N", 0.1667, 0.8333, 0.0663], ["N", 0.0, 0.0, 0.0663], ["N", 0.1667, 0.3333, 0.0663], ["N", 0.3333, 0.6667, 0.0663], ["N", 0.3333, 0.1667, 0.0663], ["N", 0.5, 0.5, 0.0663], ["N", 0.6667, 0.8333, 0.0663], ["N", 0.5, 0.0, 0.0663], ["N", 0.6667, 0.3333, 0.0663], ["N", 0.8333, 0.6667, 0.0663], ["N", 0.8333, 0.1667, 0.0663], ["Ga", 0.0, 0.5, 0.1064], ["Ga", 0.1667, 0.8333, 0.1064], ["Ga", 0.0, 0.0, 0.1064], ["Ga", 0.1667, 0.3333, 0.1064], ["Ga", 0.3333, 0.6667, 0.1064], ["Ga", 0.3333, 0.1667, 0.1064], ["Ga", 0.5, 0.5, 0.1064], ["Ga", 0.6667, 0.8333, 0.1064], ["Ga", 0.5, 0.0, 0.1064], ["Ga", 0.6667, 0.3333, 0.1064], ["Ga", 0.8333, 0.6667, 0.1064], ["Ga", 0.8333, 0.1667, 0.1064], ["N", 0.1667, 0.6667, 0.1195], ["N", 0.3333, 1.0, 0.1195], ["N", 0.1667, 0.1667, 0.1195], ["N", 0.3333, 0.5, 0.1195], ["N", 0.5, 0.8333, 0.1195], ["N", 0.5, 0.3333, 0.1195], ["N", 0.6667, 0.6667, 0.1195], ["N", 0.8333, 1.0, 0.1195], ["N", 0.6667, 0.1667, 0.1195], ["N", 0.8333, 0.5, 0.1195], ["N", 0.0, 0.8333, 0.1195], ["N", 1.0, 0.3333, 0.1195], ["Ga", 0.1667, 0.6667, 0.1596], ["Ga", 0.3333, 1.0, 0.1596], ["Ga", 0.1667, 0.1667, 0.1596], ["Ga", 0.3333, 0.5, 0.1596], ["Ga", 0.5, 0.8333, 0.1596], ["Ga", 0.5, 0.3333, 0.1596], ["Ga", 0.6667, 0.6667, 0.1596], ["Ga", 0.8333, 1.0, 0.1596], ["Ga", 0.6667, 0.1667, 0.1596], ["Ga", 0.8333, 0.5, 0.1596], ["Ga", 0.0, 0.8333, 0.1596], ["Ga", 1.0, 0.3333, 0.1596], ["N", 0.0, 0.5, 0.1727], ["N", 0.1667, 0.8333, 0.1727], ["N", 0.0, 0.0, 0.1727], ["N", 0.1667, 0.3333, 0.1727], ["N", 0.3333, 0.6667, 0.1727], ["N", 0.3333, 0.1667, 0.1727], ["N", 0.5, 0.5, 0.1727], ["N", 0.6667, 0.8333, 0.1727], ["N", 0.5, 0.0, 0.1727], ["N", 0.6667, 0.3333, 0.1727], ["N", 0.8333, 0.6667, 0.1727], ["N", 0.8333, 0.1667, 0.1727], ["Ga", 0.0, 0.5, 0.2128], ["Ga", 0.1667, 0.8333, 0.2128], ["Ga", 0.0, 0.0, 0.2128], ["Ga", 0.1667, 0.3333, 0.2128], ["Ga", 0.3333, 0.6667, 0.2128], ["Ga", 0.3333, 0.1667, 0.2128], ["Ga", 0.5, 0.5, 0.2128], ["Ga", 0.6667, 0.8333, 0.2128], ["Ga", 0.5, 0.0, 0.2128], ["Ga", 0.6667, 0.3333, 0.2128], ["Ga", 0.8333, 0.6667, 0.2128], ["Ga", 0.8333, 0.1667, 0.2128], ["N", 0.1667, 0.6667, 0.2259], ["N", 0.3333, 1.0, 0.2259], ["N", 0.1667, 0.1667, 0.2259], ["N", 0.3333, 0.5, 0.2259], ["N", 0.5, 0.8333, 0.2259], ["N", 0.5, 0.3333, 0.2259], ["N", 0.6667, 0.6667, 0.2259], ["N", 0.8333, 1.0, 0.2259], ["N", 0.6667, 0.1667, 0.2259], ["N", 0.8333, 0.5, 0.2259], ["N", 0.0, 0.8333, 0.2259], ["N", 1.0, 0.3333, 0.2259], ["H", 0.3333, 1.0, 0.2468], ["H", 0.1667, 0.1667, 0.2468], ["H", 0.3333, 0.5, 0.2468], ["H", 0.5, 0.8333, 0.2468], ["H", 0.6667, 0.6667, 0.2468], ["H", 0.6667, 0.1667, 0.2468], ["H", 0.8333, 0.5, 0.2468], ["H", 0.0, 0.8333, 0.2468], ["H", 1.0, 0.3333, 0.2468], ["O", 0.0394, 0.557, 0.6113], ["O", 0.2768, 0.8084, 0.8374], ["O", 0.4007, 0.3725, 0.8896], ["O", 0.8406, 0.1639, 0.6085], ["O", 0.1976, 0.3994, 0.8691], ["O", 0.0693, 0.5917, 0.8742], ["Sc", 0.09, 0.455, 0.8428], ["O", 0.4994, 0.8232, 0.8189], ["O", 0.0004, 0.4683, 0.9649], ["P", 0.0228, 0.9954, 0.8142], ["P", 0.4359, 0.7095, 0.9087], ["O", 0.3844, 0.6234, 0.758], ["P", 0.6893, 0.2409, 0.7249], ["O", 0.0018, 0.0314, 0.613], ["O", 0.5557, 0.6862, 0.6637], ["O", 0.9664, 0.18, 0.6495], ["Sc", 0.6782, 0.656, 0.634], ["O", 0.5555, 0.6737, 0.8999], ["O", 0.1775, 0.1565, 0.6513], ["O", 0.0884, 0.2875, 0.9612], ["P", 0.2459, 0.3171, 0.8859], ["O", 0.2936, 0.8762, 0.9201], ["O", 0.9959, 0.8639, 0.7971], ["P", 0.7024, 0.7899, 0.8848], ["O", 0.7421, 0.2097, 0.6496], ["O", 0.1392, 0.5264, 0.7645], ["O", 0.8882, 0.3634, 0.8618], ["O", 0.3046, 0.6881, 0.6142], ["O", 0.7074, 0.8486, 0.96], ["Sc", 0.2211, 0.7361, 0.6956], ["O", 0.1596, 0.8499, 0.9636], ["O", 0.9626, 0.2901, 0.7767], ["O", 0.1716, 0.0599, 0.826], ["O", 0.4822, 0.9847, 0.6615], ["O", 0.7518, 0.8193, 0.7906], ["P", 0.2748, 0.6707, 0.7611], ["O", 0.0784, 0.5248, 0.7055], ["O", 0.8323, 0.5046, 0.899], ["O", 0.0084, 0.034, 0.9656], ["O", 0.6825, 0.3217, 0.6093], ["O", 0.7918, 0.0886, 0.8065], ["Sc", 0.8815, 0.5082, 0.9404], ["O", 0.707, 0.5778, 0.7094], ["P", 0.8099, 0.1298, 0.6389], ["P", 0.4453, 0.0631, 0.6834], ["O", 0.3864, 0.1796, 0.6125], ["O", 0.1634, 0.7127, 0.6534], ["O", 0.8911, 0.4666, 0.7598], ["P", 0.9432, 0.1876, 0.8015], ["O", 0.782, 0.607, 0.7921], ["Sc", 0.2248, 0.7968, 0.8795], ["O", 0.0326, 0.2716, 0.8249], ["P", 0.0767, 0.1609, 0.6315], ["O", 0.6858, 0.7541, 0.8548], ["P", 0.8425, 0.7567, 0.7826], ["P", 0.9862, 0.447, 0.7785], ["O", 0.3101, 0.9569, 0.6966], ["P", 0.2143, 0.7801, 0.9438], ["O", 0.4364, 0.5605, 0.711], ["Sc", 0.3984, 0.3609, 0.9332], ["O", 0.565, 0.5638, 0.7531], ["O", 0.6932, 0.3286, 0.9615], ["P", 0.2293, 0.0684, 0.8585], ["O", 0.7113, 0.4966, 0.6607], ["P", 0.9301, 0.4618, 0.8857], ["O", 0.276, 0.5884, 0.8234], ["Sc", 0.7111, 0.696, 0.9408], ["O", 0.8077, 0.3516, 0.7024], ["P", 0.1706, 0.6957, 0.6232], ["Sc", 0.7059, 0.9998, 0.9286], ["Sc", 0.3763, 0.3098, 0.6424], ["O", 0.631, 0.3252, 0.7375], ["P", 0.9692, 0.1368, 0.9532], ["O", 0.8206, 0.631, 0.6118], ["O", 0.1642, 0.2954, 0.6136], ["O", 0.5198, 0.9823, 0.6098], ["O", 0.3268, 0.2919, 0.972], ["O", 0.3325, 0.574, 0.9231], ["O", 0.8342, 0.1298, 0.9661], ["O", 0.0192, 0.1003, 0.7916], ["O", 0.3513, 0.6812, 0.6789], ["O", 0.2684, 0.7472, 0.7364], ["O", 0.746, 0.1657, 0.7393], ["P", 0.5183, 0.6528, 0.7385], ["O", 0.3007, 0.7603, 0.7871], ["O", 0.9296, 0.6133, 0.691], ["O", 0.4875, 0.2417, 0.9302], ["O", 0.8703, 0.7537, 0.7523], ["O", 0.6555, 0.151, 0.9252], ["O", 0.3748, 0.7373, 0.8834], ["O", 0.1741, 0.8214, 0.6092], ["O", 0.2892, 0.7179, 0.9616], ["O", 0.9261, 0.1037, 0.9237], ["O", 0.5055, 0.4779, 0.6163], ["O", 0.3801, 0.1297, 0.857], ["Sc", 0.5381, 0.1457, 0.6302], ["O", 0.9682, 0.3978, 0.9109], ["P", 0.7867, 0.6147, 0.6834], ["O", 0.6169, 0.7723, 0.6107], ["Sc", 0.8304, 0.467, 0.6317], ["O", 0.601, 0.7995, 0.731], ["O", 0.9981, 0.4906, 0.8076], ["O", 0.9502, 0.4449, 0.6606], ["O", 0.5693, 0.1318, 0.7039], ["O", 0.1426, 0.9216, 0.8699], ["P", 0.5784, 0.1957, 0.9446], ["P", 0.3418, 0.7442, 0.8198], ["P", 0.4215, 0.5908, 0.6802], ["O", 0.3487, 0.4483, 0.6669], ["O", 0.4473, 0.1842, 0.6665], ["O", 0.1938, 0.3029, 0.916], ["O", 0.1733, 0.1624, 0.8724], ["O", 0.5386, 0.5303, 0.9557], ["O", 0.8237, 0.7458, 0.6676], ["O", 0.838, 0.6432, 0.9606], ["P", 0.9432, 0.4732, 0.6905], ["O", 0.5102, 0.8335, 0.9275], ["O", 0.493, 0.0791, 0.9656], ["Sc", 0.7027, 0.8872, 0.8236], ["O", 0.801, 0.765, 0.9026], ["Sc", 0.5241, 0.8411, 0.639], ["Sc", 0.1305, 0.4586, 0.9348], ["Sc", 0.7335, 0.5324, 0.7514], ["O", 0.0937, 0.6522, 0.9288], ["O", 0.9152, 0.9665, 0.8352], ["O", 0.727, 0.9772, 0.6463], ["O", 0.7157, 0.9324, 0.8896]]}, "structure_after_r2scan": {"lattice_angstrom": [[9.567, 5.524, 0.0], [-9.567, 5.524, 0.0], [0.0, 0.0, 48.824]], "sites_fractional": [["Ga", 0.0064, 0.5049, 0.5728], ["Ga", 0.1685, 0.8357, 0.5723], ["Ga", 0.0001, 0.0029, 0.5752], ["Ga", 0.1667, 0.3292, 0.5753], ["Ga", 0.3331, 0.6681, 0.5753], ["Ga", 0.3408, 0.1682, 0.5761], ["Ga", 0.5022, 0.4965, 0.5788], ["Ga", 0.662, 0.8259, 0.5754], ["Ga", 0.5013, 0.9949, 0.5734], ["Ga", 0.6668, 0.3324, 0.5726], ["Ga", 0.8335, 0.6627, 0.5754], ["Ga", 0.8295, 0.1633, 0.5717], ["N", 0.1705, 0.6685, 0.5601], ["N", 0.3362, 0.0012, 0.5613], ["N", 0.1704, 0.1654, 0.5622], ["N", 0.334, 0.4994, 0.5644], ["N", 0.4985, 0.8279, 0.561], ["N", 0.5011, 0.3356, 0.5613], ["N", 0.6659, 0.6612, 0.5622], ["N", 0.8304, 0.9945, 0.5617], ["N", 0.6645, 0.1641, 0.56], ["N", 0.8378, 0.4995, 0.561], ["N", 0.9986, 0.8347, 0.5625], ["N", 0.0023, 0.3338, 0.5621], ["Ga", 0.1679, 0.667, 0.5207], ["Ga", 0.3344, 0.0013, 0.5214], ["Ga", 0.1677, 0.1663, 0.5219], ["Ga", 0.3345, 0.5003, 0.5228], ["Ga", 0.4999, 0.8325, 0.5213], ["Ga", 0.4996, 0.3343, 0.5218], ["Ga", 0.6658, 0.6651, 0.5223], ["Ga", 0.8324, 0.9979, 0.5215], ["Ga", 0.6658, 0.1663, 0.5207], ["Ga", 0.8338, 0.5003, 0.5212], ["Ga", 0.9989, 0.8334, 0.5219], ["Ga", 0.001, 0.3339, 0.5214], ["N", 0.0, 0.5, 0.5084], ["N", 0.1667, 0.8333, 0.5084], ["N", 0.0, 0.0, 0.5084], ["N", 0.1667, 0.3333, 0.5084], ["N", 0.3333, 0.6667, 0.5084], ["N", 0.3333, 0.1667, 0.5084], ["N", 0.5, 0.5, 0.5084], ["N", 0.6667, 0.8333, 0.5084], ["N", 0.5, 0.0, 0.5084], ["N", 0.6667, 0.3333, 0.5084], ["N", 0.8333, 0.6667, 0.5084], ["N", 0.8333, 0.1667, 0.5084], ["Ga", 0.0, 0.5, 0.4683], ["Ga", 0.1667, 0.8333, 0.4683], ["Ga", 0.0, 0.0, 0.4683], ["Ga", 0.1667, 0.3333, 0.4683], ["Ga", 0.3333, 0.6667, 0.4683], ["Ga", 0.3333, 0.1667, 0.4683], ["Ga", 0.5, 0.5, 0.4683], ["Ga", 0.6667, 0.8333, 0.4683], ["Ga", 0.5, 0.0, 0.4683], ["Ga", 0.6667, 0.3333, 0.4683], ["Ga", 0.8333, 0.6667, 0.4683], ["Ga", 0.8333, 0.1667, 0.4683], ["N", 0.1667, 0.6667, 0.4552], ["N", 0.3333, 1.0, 0.4552], ["N", 0.1667, 0.1667, 0.4552], ["N", 0.3333, 0.5, 0.4552], ["N", 0.5, 0.8333, 0.4552], ["N", 0.5, 0.3333, 0.4552], ["N", 0.6667, 0.6667, 0.4552], ["N", 0.8333, 1.0, 0.4552], ["N", 0.6667, 0.1667, 0.4552], ["N", 0.8333, 0.5, 0.4552], ["N", 0.0, 0.8333, 0.4552], ["N", 1.0, 0.3333, 0.4552], ["Ga", 0.1667, 0.6667, 0.4151], ["Ga", 0.3333, 1.0, 0.4151], ["Ga", 0.1667, 0.1667, 0.4151], ["Ga", 0.3333, 0.5, 0.4151], ["Ga", 0.5, 0.8333, 0.4151], ["Ga", 0.5, 0.3333, 0.4151], ["Ga", 0.6667, 0.6667, 0.4151], ["Ga", 0.8333, 1.0, 0.4151], ["Ga", 0.6667, 0.1667, 0.4151], ["Ga", 0.8333, 0.5, 0.4151], ["Ga", 0.0, 0.8333, 0.4151], ["Ga", 1.0, 0.3333, 0.4151], ["N", 0.0, 0.5, 0.402], ["N", 0.1667, 0.8333, 0.402], ["N", 0.0, 0.0, 0.402], ["N", 0.1667, 0.3333, 0.402], ["N", 0.3333, 0.6667, 0.402], ["N", 0.3333, 0.1667, 0.402], ["N", 0.5, 0.5, 0.402], ["N", 0.6667, 0.8333, 0.402], ["N", 0.5, 0.0, 0.402], ["N", 0.6667, 0.3333, 0.402], ["N", 0.8333, 0.6667, 0.402], ["N", 0.8333, 0.1667, 0.402], ["Ga", 0.0, 0.5, 0.3619], ["Ga", 0.1667, 0.8333, 0.3619], ["Ga", 0.0, 0.0, 0.3619], ["Ga", 0.1667, 0.3333, 0.3619], ["Ga", 0.3333, 0.6667, 0.3619], ["Ga", 0.3333, 0.1667, 0.3619], ["Ga", 0.5, 0.5, 0.3619], ["Ga", 0.6667, 0.8333, 0.3619], ["Ga", 0.5, 0.0, 0.3619], ["Ga", 0.6667, 0.3333, 0.3619], ["Ga", 0.8333, 0.6667, 0.3619], ["Ga", 0.8333, 0.1667, 0.3619], ["N", 0.1667, 0.6667, 0.3488], ["N", 0.3333, 1.0, 0.3488], ["N", 0.1667, 0.1667, 0.3488], ["N", 0.3333, 0.5, 0.3488], ["N", 0.5, 0.8333, 0.3488], ["N", 0.5, 0.3333, 0.3488], ["N", 0.6667, 0.6667, 0.3488], ["N", 0.8333, 1.0, 0.3488], ["N", 0.6667, 0.1667, 0.3488], ["N", 0.8333, 0.5, 0.3488], ["N", 0.0, 0.8333, 0.3488], ["N", 1.0, 0.3333, 0.3488], ["H", 0.3333, 1.0, 0.3279], ["H", 0.1667, 0.1667, 0.3279], ["H", 0.3333, 0.5, 0.3279], ["H", 0.5, 0.8333, 0.3279], ["H", 0.6667, 0.6667, 0.3279], ["H", 0.6667, 0.1667, 0.3279], ["H", 0.8333, 0.5, 0.3279], ["H", 0.0, 0.8333, 0.3279], ["H", 1.0, 0.3333, 0.3279], ["Ga", 0.0046, 0.4949, 0.0017], ["Ga", 0.1636, 0.8368, 0.0009], ["Ga", 0.9974, 0.9996, 0.0031], ["Ga", 0.1751, 0.3239, 0.9971], ["Ga", 0.3291, 0.6805, 0.9979], ["Ga", 0.3316, 0.1783, 0.9997], ["Ga", 0.4985, 0.4974, 0.9949], ["Ga", 0.6705, 0.8363, 0.9979], ["Ga", 0.4999, 0.0104, 0.0003], ["Ga", 0.6722, 0.3357, 0.0008], ["Ga", 0.8338, 0.6644, 0.9994], ["Ga", 0.835, 0.1659, 0.0036], ["N", 0.1643, 0.6701, 0.0139], ["N", 0.3313, 0.0068, 0.0125], ["N", 0.1629, 0.1628, 0.0155], ["N", 0.3332, 0.508, 0.0087], ["N", 0.5022, 0.8406, 0.0108], ["N", 0.5071, 0.3388, 0.0125], ["N", 0.665, 0.6654, 0.0114], ["N", 0.8295, 0.9961, 0.015], ["N", 0.6694, 0.1696, 0.0141], ["N", 0.8375, 0.5005, 0.0131], ["N", 0.9956, 0.8317, 0.0134], ["N", 0.0063, 0.33, 0.014], ["Ga", 0.1666, 0.667, 0.0534], ["Ga", 0.3328, 0.0017, 0.0528], ["Ga", 0.1664, 0.1671, 0.0541], ["Ga", 0.3332, 0.501, 0.0511], ["Ga", 0.5009, 0.8342, 0.052], ["Ga", 0.5011, 0.3349, 0.0525], ["Ga", 0.6659, 0.6661, 0.0517], ["Ga", 0.8323, 0.9986, 0.054], ["Ga", 0.6669, 0.1673, 0.0537], ["Ga", 0.8339, 0.5003, 0.0531], ["Ga", 0.999, 0.8326, 0.0533], ["Ga", 0.0018, 0.333, 0.0533], ["N", 0.0, 0.5, 0.0663], ["N", 0.1667, 0.8333, 0.0663], ["N", 0.0, 0.0, 0.0663], ["N", 0.1667, 0.3333, 0.0663], ["N", 0.3333, 0.6667, 0.0663], ["N", 0.3333, 0.1667, 0.0663], ["N", 0.5, 0.5, 0.0663], ["N", 0.6667, 0.8333, 0.0663], ["N", 0.5, 0.0, 0.0663], ["N", 0.6667, 0.3333, 0.0663], ["N", 0.8333, 0.6667, 0.0663], ["N", 0.8333, 0.1667, 0.0663], ["Ga", 0.0, 0.5, 0.1064], ["Ga", 0.1667, 0.8333, 0.1064], ["Ga", 0.0, 0.0, 0.1064], ["Ga", 0.1667, 0.3333, 0.1064], ["Ga", 0.3333, 0.6667, 0.1064], ["Ga", 0.3333, 0.1667, 0.1064], ["Ga", 0.5, 0.5, 0.1064], ["Ga", 0.6667, 0.8333, 0.1064], ["Ga", 0.5, 0.0, 0.1064], ["Ga", 0.6667, 0.3333, 0.1064], ["Ga", 0.8333, 0.6667, 0.1064], ["Ga", 0.8333, 0.1667, 0.1064], ["N", 0.1667, 0.6667, 0.1195], ["N", 0.3333, 1.0, 0.1195], ["N", 0.1667, 0.1667, 0.1195], ["N", 0.3333, 0.5, 0.1195], ["N", 0.5, 0.8333, 0.1195], ["N", 0.5, 0.3333, 0.1195], ["N", 0.6667, 0.6667, 0.1195], ["N", 0.8333, 1.0, 0.1195], ["N", 0.6667, 0.1667, 0.1195], ["N", 0.8333, 0.5, 0.1195], ["N", 0.0, 0.8333, 0.1195], ["N", 1.0, 0.3333, 0.1195], ["Ga", 0.1667, 0.6667, 0.1596], ["Ga", 0.3333, 1.0, 0.1596], ["Ga", 0.1667, 0.1667, 0.1596], ["Ga", 0.3333, 0.5, 0.1596], ["Ga", 0.5, 0.8333, 0.1596], ["Ga", 0.5, 0.3333, 0.1596], ["Ga", 0.6667, 0.6667, 0.1596], ["Ga", 0.8333, 1.0, 0.1596], ["Ga", 0.6667, 0.1667, 0.1596], ["Ga", 0.8333, 0.5, 0.1596], ["Ga", 0.0, 0.8333, 0.1596], ["Ga", 1.0, 0.3333, 0.1596], ["N", 0.0, 0.5, 0.1727], ["N", 0.1667, 0.8333, 0.1727], ["N", 0.0, 0.0, 0.1727], ["N", 0.1667, 0.3333, 0.1727], ["N", 0.3333, 0.6667, 0.1727], ["N", 0.3333, 0.1667, 0.1727], ["N", 0.5, 0.5, 0.1727], ["N", 0.6667, 0.8333, 0.1727], ["N", 0.5, 0.0, 0.1727], ["N", 0.6667, 0.3333, 0.1727], ["N", 0.8333, 0.6667, 0.1727], ["N", 0.8333, 0.1667, 0.1727], ["Ga", 0.0, 0.5, 0.2128], ["Ga", 0.1667, 0.8333, 0.2128], ["Ga", 0.0, 0.0, 0.2128], ["Ga", 0.1667, 0.3333, 0.2128], ["Ga", 0.3333, 0.6667, 0.2128], ["Ga", 0.3333, 0.1667, 0.2128], ["Ga", 0.5, 0.5, 0.2128], ["Ga", 0.6667, 0.8333, 0.2128], ["Ga", 0.5, 0.0, 0.2128], ["Ga", 0.6667, 0.3333, 0.2128], ["Ga", 0.8333, 0.6667, 0.2128], ["Ga", 0.8333, 0.1667, 0.2128], ["N", 0.1667, 0.6667, 0.2259], ["N", 0.3333, 1.0, 0.2259], ["N", 0.1667, 0.1667, 0.2259], ["N", 0.3333, 0.5, 0.2259], ["N", 0.5, 0.8333, 0.2259], ["N", 0.5, 0.3333, 0.2259], ["N", 0.6667, 0.6667, 0.2259], ["N", 0.8333, 1.0, 0.2259], ["N", 0.6667, 0.1667, 0.2259], ["N", 0.8333, 0.5, 0.2259], ["N", 0.0, 0.8333, 0.2259], ["N", 1.0, 0.3333, 0.2259], ["H", 0.3333, 1.0, 0.2468], ["H", 0.1667, 0.1667, 0.2468], ["H", 0.3333, 0.5, 0.2468], ["H", 0.5, 0.8333, 0.2468], ["H", 0.6667, 0.6667, 0.2468], ["H", 0.6667, 0.1667, 0.2468], ["H", 0.8333, 0.5, 0.2468], ["H", 0.0, 0.8333, 0.2468], ["H", 1.0, 0.3333, 0.2468], ["O", 0.0359, 0.5548, 0.6118], ["O", 0.2771, 0.8146, 0.8389], ["O", 0.3995, 0.386, 0.8909], ["O", 0.8273, 0.1599, 0.6086], ["O", 0.1929, 0.4127, 0.8716], ["O", 0.0602, 0.6006, 0.8743], ["Sc", 0.0842, 0.4638, 0.8439], ["O", 0.4974, 0.8268, 0.8203], ["O", 0.009, 0.478, 0.9647], ["P", 0.0208, 0.0024, 0.8151], ["P", 0.4296, 0.709, 0.9106], ["O", 0.3876, 0.6313, 0.7591], ["P", 0.6847, 0.2447, 0.7259], ["O", 0.9985, 0.0363, 0.6132], ["O", 0.5536, 0.6891, 0.6643], ["O", 0.9618, 0.1864, 0.649], ["Sc", 0.6769, 0.6596, 0.6347], ["O", 0.5498, 0.6764, 0.901], ["O", 0.172, 0.1626, 0.6519], ["O", 0.0789, 0.2855, 0.961], ["P", 0.245, 0.3276, 0.8863], ["O", 0.2944, 0.8943, 0.9208], ["O", 0.9966, 0.873, 0.7976], ["P", 0.6945, 0.7914, 0.8849], ["O", 0.7379, 0.2147, 0.6499], ["O", 0.1416, 0.5272, 0.766], ["O", 0.8774, 0.3728, 0.862], ["O", 0.3019, 0.6864, 0.6144], ["O", 0.7007, 0.8447, 0.9604], ["Sc", 0.2173, 0.7375, 0.6967], ["O", 0.1479, 0.8521, 0.9635], ["O", 0.9555, 0.2945, 0.7785], ["O", 0.1713, 0.069, 0.826], ["O", 0.4804, 0.9893, 0.6624], ["O", 0.7527, 0.8255, 0.7916], ["P", 0.2747, 0.6737, 0.7622], ["O", 0.0758, 0.5262, 0.7061], ["O", 0.8281, 0.5172, 0.9002], ["O", 0.0002, 0.0322, 0.9657], ["O", 0.6761, 0.3232, 0.6097], ["O", 0.7873, 0.093, 0.8086], ["Sc", 0.8872, 0.5171, 0.9409], ["O", 0.7075, 0.5813, 0.7102], ["P", 0.8037, 0.1328, 0.6393], ["P", 0.4409, 0.0663, 0.6841], ["O", 0.3795, 0.1813, 0.6129], ["O", 0.1613, 0.7094, 0.6538], ["O", 0.8957, 0.476, 0.76], ["P", 0.938, 0.1936, 0.8033], ["O", 0.7869, 0.6156, 0.793], ["Sc", 0.2211, 0.8032, 0.8814], ["O", 0.0264, 0.2785, 0.8267], ["P", 0.0725, 0.1662, 0.6315], ["O", 0.6774, 0.7507, 0.8553], ["P", 0.8441, 0.7646, 0.7832], ["P", 0.987, 0.454, 0.7793], ["O", 0.3066, 0.9584, 0.6972], ["P", 0.2175, 0.794, 0.9441], ["O", 0.438, 0.5655, 0.712], ["Sc", 0.3942, 0.3623, 0.9344], ["O", 0.5666, 0.5703, 0.7543], ["O", 0.6974, 0.3328, 0.9615], ["P", 0.2409, 0.0889, 0.8574], ["O", 0.7079, 0.4982, 0.6614], ["P", 0.9211, 0.4718, 0.8857], ["O", 0.2733, 0.5933, 0.8251], ["Sc", 0.7081, 0.6959, 0.9409], ["O", 0.8056, 0.355, 0.7037], ["P", 0.1679, 0.6935, 0.6237], ["Sc", 0.7003, 0.0045, 0.9275], ["Sc", 0.3715, 0.3135, 0.643], ["O", 0.6301, 0.3308, 0.7389], ["P", 0.9617, 0.1347, 0.9531], ["O", 0.8176, 0.6316, 0.6124], ["O", 0.1605, 0.3006, 0.6137], ["O", 0.5134, 0.9827, 0.6107], ["O", 0.3131, 0.2866, 0.9721], ["O", 0.3339, 0.5778, 0.9274], ["O", 0.8262, 0.1272, 0.966], ["O", 0.0146, 0.1079, 0.7931], ["O", 0.351, 0.6855, 0.6804], ["O", 0.264, 0.7477, 0.7374], ["O", 0.7377, 0.166, 0.7401], ["P", 0.5204, 0.6588, 0.7394], ["O", 0.2985, 0.763, 0.7882], ["O", 0.9279, 0.6154, 0.6915], ["O", 0.4852, 0.2446, 0.9318], ["O", 0.8705, 0.7607, 0.7529], ["O", 0.6577, 0.1607, 0.9238], ["O", 0.3572, 0.7272, 0.8861], ["O", 0.1707, 0.8193, 0.6097], ["O", 0.3026, 0.7511, 0.9634], ["O", 0.92, 0.1031, 0.9236], ["O", 0.5028, 0.4808, 0.6169], ["O", 0.3915, 0.1594, 0.8543], ["Sc", 0.5311, 0.1471, 0.6307], ["O", 0.9599, 0.4064, 0.9108], ["P", 0.785, 0.6167, 0.684], ["O", 0.618, 0.7784, 0.6116], ["Sc", 0.8265, 0.4665, 0.6324], ["O", 0.6036, 0.805, 0.7318], ["O", 0.9976, 0.5001, 0.8082], ["O", 0.946, 0.4453, 0.6614], ["O", 0.5621, 0.1402, 0.7048], ["O", 0.1627, 0.9459, 0.8708], ["P", 0.5818, 0.2009, 0.9445], ["P", 0.3397, 0.7488, 0.821], ["P", 0.4209, 0.595, 0.6814], ["O", 0.3473, 0.4521, 0.6681], ["O", 0.44, 0.185, 0.6667], ["O", 0.1881, 0.3036, 0.9162], ["O", 0.1792, 0.1794, 0.8712], ["O", 0.5379, 0.5279, 0.957], ["O", 0.8221, 0.7474, 0.6682], ["O", 0.8361, 0.6455, 0.9612], ["P", 0.9402, 0.4745, 0.6912], ["O", 0.5062, 0.8393, 0.9277], ["O", 0.5031, 0.0808, 0.9652], ["Sc", 0.7006, 0.8905, 0.8249], ["O", 0.7964, 0.7733, 0.9029], ["Sc", 0.5215, 0.8446, 0.6401], ["Sc", 0.1241, 0.4518, 0.9331], ["Sc", 0.7347, 0.5382, 0.7527], ["O", 0.1053, 0.662, 0.9286], ["O", 0.9142, 0.9691, 0.8367], ["O", 0.723, 0.9819, 0.6479], ["O", 0.7046, 0.9332, 0.8886]]}, "definitions": "The barrier for holes is the channel's valence edge less the insulator's, and that for electrons is the insulator's conduction edge less the channel's. By our own rule, the glass's valence edge passes over one filled level for every 20 anions, which in oxides usually puts it 0.2 to 0.7 eV under the highest, and with nitrogen can put it further. Its conduction edge passes over up to as many empty levels that are spread over fewer than ten atoms.", "run_times": ["r²SCAN and HSE06 on the channel's crystal (4 atoms): 11 s on 16 vCPUs (Intel Xeon).", "melt, quench and vibrations of the glass with PET-MAD, 6 runs (112 atoms): 1,567 to 2,233 s each on 4 vCPUs (AMD EPYC, Intel Xeon).", "r²SCAN relaxation of the glass in the DFT code, 6 runs (112 atoms): 344 to 1,344 s each on 16 vCPUs (Intel Xeon).", "levels of the glass in the DFT code, once with HSE06 and twice with dielectric-dependent PBE0, 6 runs (112 atoms): 433 to 582 s each on 16 vCPUs (Intel Xeon).", "melt and quench of the insulator on the channel with PET-MAD, 10 runs (295 atoms): 1,444 to 1,833 s each on 16 vCPUs (AMD EPYC).", "r²SCAN relaxation of the stack in the DFT code, 10 runs (385 atoms): 438 to 1,100 s each on 16 vCPUs (Intel Xeon)."]}